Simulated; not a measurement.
{"formula": "Ca2Ni4InGe3", "space_group": "P-4m2", "property": "optical response and colour of a metal", "method": {"name": "r²SCAN", "program": "dft", "known_error": "In our tests on 21 metals, its reflectance near 633 nm missed the measured one by 4 percentage points in the median, but by 19 to 28 in copper, TiN and AuAl₂, and in an earlier test by 38 in VN."}, "notes": ["The spectrum is that of independent particles, without local fields or spin–orbit coupling. The free electrons' damping isn't calculated, but taken as 0.1 eV. The transitions between bands are smeared by 0.1 eV, and their lifetimes, which would smooth peaks and dips, are left out.", "A reflectance is a flat surface's at normal incidence, and the colour is that of its mirror reflection in daylight. They and ε are means over polarisations. The film is free-standing and has that mean ε, and the sunlight is AM1.5G. The sphere is far smaller than the wavelength, and a value for a range is a mean over photon energy.", "The lowest plasmon is taken as the first energy at which ε₁ rises through zero with an ε₂ under 2, or under 5 if that zero is sharp. The strongest peak of energy loss can lie far higher. Over 8 eV ε₁ often grazes zero, so the plasmon can be many eV wide, and another zero could have counted. Its energy hasn't been tested against measurement."], "values": {"unscreened_plasma_energy_of_free_electrons_eV": 4.6, "least_unscreened_plasma_energy_over_polarisations_eV": 3.78, "polarisation_of_plasmon_and_onset": "across c", "lowest_plasmon_eV": 13.99, "interband_onset_eV": null, "reflectance_percent": {"450 nm": 45, "550 nm": 56, "633 nm": 60, "650 nm": 60}, "permittivity_at_633_nm": {"ε1": -6.5, "ε2": 14}, "interband_ε2": {"0.5 eV": 79, "0.75 eV": 46, "1 eV": 29, "1.25 eV": 23, "1.5 eV": 15, "2 eV": 13, "3 eV": 7.4, "5 eV": 6.8}, "plasmonic_quality_−ε1/ε2_at_633_nm": 0.48, "colour_CIELAB": {"L*": 80, "a*": 0, "b*": 11, "C*": 11}, "sunlight_absorbed_by_an_opaque_piece_percent": 36, "daylight_through_a_10_nm_film_percent": 37, "width_of_hyperbolic_range_eV": 0.0, "absorption_of_a_small_sphere_in_water_um2_per_um3": {"400 to 700 nm": 28, "700 to 1350 nm": 5.9}, "mean_interband_ε2_from_800_to_2500_nm": 35}, "structure": {"cell": {"a": 4.138, "c": 9.888}, "sites": [["Ca", "2g", 0, 0.5, 0.239], ["Ni", "1a", 0, 0, 0], ["Ni", "1b", 0.5, 0.5, 0], ["Ni", "2g", 0, 0.5, 0.6454], ["In", "1c", 0.5, 0.5, 0.5], ["Ge", "1d", 0, 0, 0.5], ["Ge", "2g", 0, 0.5, 0.8817]], "relaxed_in": "r²SCAN", "starting_structure": "a calculated one from the Alexandria database"}, "ground_state": {"method": "r²SCAN", "program": "dft", "energy_above_hull_meV_per_atom": 50, "magnetic_order": "none"}, "notes_on_the_results": {"notes": ["The free electrons' plasma energy is 4.60 eV (5.0 across c and 3.8 along c). The plasmon is given for light polarised across c, where the crystal conducts best. That polarisation's ε₁ first rises through zero at 3.49 eV, but with an ε₂ of 6.9 that is too damped to count as a plasmon. The lowest zero that is sharp, or has little loss, is the plasmon at 13.99 eV.", "Up to 8 eV, the mean ε₂ of the transitions between bands has local peaks of 8.3 at 4.1 eV and 6.9 at 6.3 eV. For light polarised across c, the ε₂ of the transitions between bands is already over 1 at 0.3 eV, the lowest energy that is looked at, so no onset is given. A clear window, in which it stays under 1 just above the plasmon, is looked for only where the plasmon lies under 5 eV.", "At 633 nm, by axis, ε is −4.6 + 15i across c and −10 + 9.8i along c. Depending on the polarisation, it reflects 56% across c and 69% along c, a contrast of 13 points.", "The absorption of a small sphere of it in water has no strong, clear peak between 0.5 and 5 eV, but rises to 67 μm² per μm³ by 5 eV. The sphere's plasmon needs ε₁ near −3.5 and a small ε₂.", "From 5.64 eV to 6.32 eV, ε₁ is negative for one polarisation and positive for another, and that is the widest of several such stretches. But to count as hyperbolic it has to be larger in size than ε₂ in both, and no such range is 0.05 eV wide. Within that stretch it comes nearest at 6.27 eV, where ε is −0.75 + 6.0i across c and 1.1 + 9.0i along c."]}, "run_times": {"this_property": ["r²SCAN single point with independent-particle optics (10 atoms, 384 k-points, 192-point k-mesh for the optics, 159 bands, k·p interpolation between the k-points): 1.9 min on 4 vCPUs (AMD EPYC)."]}}